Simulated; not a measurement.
{"material": "amorphous Y₀.₇P₀.₃O₁.₁N₀.₄₇ on Si", "family": "amorphous insulators on silicon, germanium and other cubic channels", "design": {"channel": "Si", "host": "Y", "guest": "P", "share": 0.3, "nitrogen": 0.3}, "what": "one periodic stack of amorphous Y₀.₇P₀.₃O₁.₁N₀.₄₇ and Si(001), with two interfaces", "formula": "Y32N26O60P14Si88", "method": "A stack is periodic, with two abrupt interfaces on Si(001), and has no native oxide, interlayer, hydrogen or fixed charge. The insulator has just enough extra anions to take the electrons of the faces' cut bonds. The insulator was melted and quenched between the faces by the learned potential PET-MAD, with every mass set to 25 u, under restraints that keep the channel whole, its back bonds free of anions, the anions apart and the film unpolarised. Then r²SCAN relaxed it for up to about eight steps at one k-point, with the channel's inner planes held, and lined up the two sides by the potentials at their atoms. The insulator's edges are medians over 6 cells of the glass alone, which PET-MAD quenched and r²SCAN relaxed. They are from PBE0 with 1/ε∞ of exact exchange, in one snapshot of PET-MAD's zero-point and 300 K vibrations. The channel's edges are HSE06's at r²SCAN's lattice, with the valence edge raised as spin–orbit coupling raises r²SCAN's. The code is our DFT code, but for the channel's lattice and spin–orbit shift and the glass's ε∞, which are VASP's.", "check_against_measurements": {"summary": "This method failed its check, against internal photoemission from one group on 12 channels and photoemission from seven groups on silicon. Between channels, a change in the insulator's conduction edge over the channel's valence edge was 0.68 eV off (root mean square), where 0.5 was allowed and predicting no change gives 0.70. A change of insulator was 0.69 eV off for electrons, against 0.64, and 0.87 for holes, against 0.92. Without silica, both were about twice as far off as predicting no change. Against internal photoemission, the conduction edges of insulators other than silica lay 0.5 eV too low on silicon, on average, and 0.5 eV too high on germanium. Barriers for holes were 0.7 eV too high on average, and Al₂O₃'s and HfO₂'s on silicon 0.9 to 2.3 eV too high. Nine of the alloy channels weren't compared, SiGe among them. The channel's gap, which the barrier for electrons subtracts, is unchecked, as are the density, the permittivity and the bonds.", "properties": {}}, "caveats": ["The potential feels no long-range field, and it sets where the ions near the interface end up, and so the interface's dipole. Melting eight pairs again in r²SCAN moved their mean barriers by up to 0.7 eV, and the standard errors leave that out.", "A stack has a gap if r²SCAN gives it over 0.3 eV at its one k-point. The others are averaged in, and the mean is unsound if they are the majority.", "By our own rule, a cell is partly crystallised if its cations' strongest Bragg peak is over half a perfect crystal's. Glassy ones have 0.15 to 0.4 of it, and some lie between.", "The hybrid's gaps of these glasses can miss those of real films by about 2 eV either way. Silica's is 9.9 eV against a measured 8.9 (Afanas'ev and Stesmans, 2000)."], "against_photoemission": "This very pair wasn't compared. In the check's Y₂O₃ on Si, the insulator's conduction edge over the channel's valence edge is 0.13 eV below the median of 2 series of measurements (whose values span 0.4 eV), and the barrier for holes is 0.14 eV below the median of 2 series of measurements (whose values span 0.8 eV). Nitrogen moves the valence edge, and this design may miss by another amount.", "this_stack": {"electron_barrier_ev": null, "hole_barrier_ev": null, "r2scan_gap_at_one_k_point_ev": 0.031}, "mean_of_all_stacks": {"electron_barrier_ev": null, "hole_barrier_ev": null, "percent_with_a_gap": 30.0}, "partly_crystallised": false, "strongest_bragg_peak_of_the_cations": 0.221, "mean_atom_of_the_channel_faces": {"bonds_to_insulator_anions": 2.0, "bonds_to_insulator_cations": 0.062, "bonds_along_the_face": 0.0, "share_with_under_four_bonds": 0.0}, "largest_force_left_ev_angstrom": 0.1, "quench_ps": 13.8, "structure_from_learned_potential": {"lattice_angstrom": [[10.88, 0.0, 0.0], [0.0, 10.88, 0.0], [0.0, 0.0, 31.798]], "sites_fractional": [["Si", 0.0233, 0.0124, 0.4247], ["Si", 0.2234, 0.2256, 0.4269], ["Si", 0.9673, 0.4885, 0.4269], ["Si", 0.27, 0.764, 0.428], ["Si", 0.4654, 0.9838, 0.4271], ["Si", 0.7585, 0.2779, 0.4346], ["Si", 0.5208, 0.5286, 0.4297], ["Si", 0.7308, 0.7363, 0.4305], ["Si", 0.1177, 0.3769, 0.3856], ["Si", 0.3674, 0.1256, 0.3827], ["Si", 0.1301, 0.8724, 0.3829], ["Si", 0.3782, 0.6259, 0.3844], ["Si", 0.6235, 0.3789, 0.3874], ["Si", 0.8675, 0.1282, 0.3899], ["Si", 0.6219, 0.8797, 0.3879], ["Si", 0.866, 0.6292, 0.3838], ["Si", 0.9938, 0.2479, 0.3436], ["Si", 0.2498, 0.9986, 0.3399], ["Si", 0.9988, 0.7494, 0.3424], ["Si", 0.2494, 0.4984, 0.3431], ["Si", 0.5, 0.2523, 0.3436], ["Si", 0.7501, 0.0016, 0.3446], ["Si", 0.5026, 0.7532, 0.3425], ["Si", 0.7467, 0.4985, 0.342], ["Si", 0.125, 0.125, 0.2994], ["Si", 0.375, 0.375, 0.2994], ["Si", 0.125, 0.625, 0.2994], ["Si", 0.375, 0.875, 0.2994], ["Si", 0.625, 0.125, 0.2994], ["Si", 0.875, 0.375, 0.2994], ["Si", 0.625, 0.625, 0.2994], ["Si", 0.875, 0.875, 0.2994], ["Si", 0.0, 0.0, 0.2566], ["Si", 0.25, 0.25, 0.2566], ["Si", 0.0, 0.5, 0.2566], ["Si", 0.25, 0.75, 0.2566], ["Si", 0.5, 0.0, 0.2566], ["Si", 0.75, 0.25, 0.2566], ["Si", 0.5, 0.5, 0.2566], ["Si", 0.75, 0.75, 0.2566], ["Si", 0.125, 0.375, 0.2138], ["Si", 0.375, 0.125, 0.2138], ["Si", 0.125, 0.875, 0.2138], ["Si", 0.375, 0.625, 0.2138], ["Si", 0.625, 0.375, 0.2138], ["Si", 0.875, 0.125, 0.2138], ["Si", 0.625, 0.875, 0.2138], ["Si", 0.875, 0.625, 0.2138], ["Si", 0.0, 0.25, 0.1711], ["Si", 0.25, 0.0, 0.1711], ["Si", 0.0, 0.75, 0.1711], ["Si", 0.25, 0.5, 0.1711], ["Si", 0.5, 0.25, 0.1711], ["Si", 0.75, 0.0, 0.1711], ["Si", 0.5, 0.75, 0.1711], ["Si", 0.75, 0.5, 0.1711], ["Si", 0.125, 0.125, 0.1283], ["Si", 0.375, 0.375, 0.1283], ["Si", 0.125, 0.625, 0.1283], ["Si", 0.375, 0.875, 0.1283], ["Si", 0.625, 0.125, 0.1283], ["Si", 0.875, 0.375, 0.1283], ["Si", 0.625, 0.625, 0.1283], ["Si", 0.875, 0.875, 0.1283], ["Si", 0.9982, 0.0031, 0.0863], ["Si", 0.245, 0.2555, 0.0827], ["Si", 0.0026, 0.498, 0.0828], ["Si", 0.2498, 0.7512, 0.0858], ["Si", 0.4979, 0.0037, 0.0841], ["Si", 0.7495, 0.2502, 0.0835], ["Si", 0.5051, 0.4956, 0.0858], ["Si", 0.7503, 0.7501, 0.0871], ["Si", 0.1202, 0.3762, 0.0344], ["Si", 0.3708, 0.1279, 0.0403], ["Si", 0.129, 0.8843, 0.0447], ["Si", 0.3789, 0.6244, 0.0459], ["Si", 0.6238, 0.3711, 0.0389], ["Si", 0.8768, 0.125, 0.0412], ["Si", 0.6314, 0.8779, 0.0444], ["Si", 0.8747, 0.6298, 0.0434], ["Si", 0.0089, 0.2196, 0.9917], ["Si", 0.2292, 0.0201, 0.9965], ["Si", 0.9895, 0.775, 0.0046], ["Si", 0.2836, 0.4874, 0.9988], ["Si", 0.4795, 0.2584, 0.994], ["Si", 0.7762, 0.9758, 0.9993], ["Si", 0.5211, 0.7351, 0.0049], ["Si", 0.7333, 0.524, 0.0002], ["O", 0.8042, 0.7275, 0.9273], ["N", 0.9201, 0.2485, 0.949], ["N", 0.7576, 0.5315, 0.6457], ["N", 0.3162, 0.4042, 0.8893], ["N", 0.3904, 0.2441, 0.563], ["N", 0.7909, 0.7788, 0.4779], ["O", 0.7147, 0.8832, 0.7814], ["P", 0.8561, 0.9135, 0.4899], ["Y", 0.7524, 0.2179, 0.8126], ["N", 0.2604, 0.1416, 0.7215], ["Y", 0.6217, 0.6676, 0.9159], ["O", 0.5337, 0.4877, 0.7037], ["P", 0.7342, 0.1357, 0.5125], ["O", 0.5878, 0.6162, 0.8518], ["O", 0.3353, 0.3194, 0.6368], ["N", 0.6937, 0.2501, 0.4826], ["P", 0.3648, 0.9679, 0.8457], ["O", 0.1262, 0.1164, 0.4399], ["O", 0.046, 0.6035, 0.7794], ["Y", 0.2432, 0.533, 0.7822], ["Y", 0.0285, 0.637, 0.616], ["P", 0.8593, 0.8293, 0.5765], ["Y", 0.0409, 0.7385, 0.5053], ["Y", 0.0682, 0.0571, 0.7287], ["O", 0.486, 0.9777, 0.8206], ["O", 0.9424, 0.8613, 0.7886], ["O", 0.6298, 0.8645, 0.886], ["Y", 0.5463, 0.5826, 0.6371], ["O", 0.2278, 0.7036, 0.4727], ["O", 0.5694, 0.0103, 0.7042], ["O", 0.4518, 0.4855, 0.4718], ["O", 0.0807, 0.3855, 0.5254], ["N", 0.4455, 0.488, 0.7836], ["O", 0.2791, 0.2904, 0.4675], ["Y", 0.2418, 0.4764, 0.6747], ["Y", 0.6916, 0.667, 0.5311], ["P", 0.177, 0.4631, 0.881], ["Y", 0.9515, 0.5986, 0.9187], ["P", 0.474, 0.5674, 0.7427], ["N", 0.8581, 0.0676, 0.7582], ["O", 0.0388, 0.8336, 0.8945], ["O", 0.122, 0.6684, 0.6755], ["Y", 0.5733, 0.9425, 0.6235], ["N", 0.9335, 0.8444, 0.6194], ["N", 0.1639, 0.8736, 0.7372], ["Y", 0.0044, 0.7305, 0.7273], ["Y", 0.2047, 0.3556, 0.5759], ["N", 0.3076, 0.5676, 0.952], ["P", 0.7958, 0.3956, 0.6383], ["N", 0.2522, 0.9748, 0.812], ["N", 0.532, 0.4635, 0.9205], ["O", 0.7761, 0.3214, 0.6809], ["O", 0.8802, 0.686, 0.5633], ["Y", 0.5106, 0.9764, 0.9272], ["Y", 0.4416, 0.0615, 0.5343], ["P", 0.2269, 0.2515, 0.7525], ["O", 0.6321, 0.1027, 0.5451], ["N", 0.9162, 0.8991, 0.537], ["N", 0.5817, 0.6662, 0.7524], ["O", 0.4998, 0.146, 0.6284], ["Y", 0.7012, 0.3131, 0.9212], ["N", 0.1657, 0.6083, 0.8772], ["N", 0.7641, 0.0218, 0.4822], ["O", 0.3699, 0.8525, 0.8745], ["Y", 0.6628, 0.816, 0.7121], ["O", 0.7165, 0.4778, 0.5299], ["Y", 0.5043, 0.4316, 0.8465], ["N", 0.1961, 0.384, 0.7354], ["O", 0.8242, 0.0083, 0.8365], ["O", 0.6238, 0.6282, 0.9917], ["Y", 0.9454, 0.4615, 0.8183], ["O", 0.7165, 0.0022, 0.9531], ["Y", 0.2213, 0.4767, 0.4837], ["O", 0.3398, 0.6226, 0.631], ["Y", 0.057, 0.747, 0.8338], ["Y", 0.3418, 0.6971, 0.5684], ["P", 0.8361, 0.9578, 0.7904], ["O", 0.4912, 0.7913, 0.9583], ["O", 0.8957, 0.8856, 0.9863], ["O", 0.6256, 0.6317, 0.4464], ["N", 0.8741, 0.3786, 0.4449], ["O", 0.7651, 0.9575, 0.6623], ["O", 0.9081, 0.6219, 0.8533], ["Y", 0.3237, 0.7718, 0.685], ["Y", 0.5673, 0.7785, 0.8163], ["O", 0.0248, 0.5635, 0.4673], ["Y", 0.8367, 0.9037, 0.9034], ["O", 0.5408, 0.3711, 0.6072], ["O", 0.1506, 0.4017, 0.8355], ["O", 0.0659, 0.7026, 0.9683], ["O", 0.314, 0.4948, 0.5432], ["P", 0.9779, 0.2879, 0.9036], ["N", 0.0681, 0.4107, 0.9115], ["N", 0.3723, 0.3652, 0.9767], ["O", 0.4877, 0.0513, 0.4703], ["O", 0.5454, 0.1866, 0.9549], ["O", 0.8192, 0.6793, 0.7159], ["O", 0.2543, 0.7453, 0.8003], ["O", 0.9741, 0.051, 0.6658], ["O", 0.8019, 0.3942, 0.7791], ["O", 0.8468, 0.1807, 0.5383], ["Y", 0.2056, 0.1885, 0.8418], ["O", 0.4255, 0.8959, 0.5723], ["O", 0.3573, 0.0792, 0.8758], ["O", 0.5287, 0.6124, 0.565], ["N", 0.982, 0.9127, 0.4622], ["O", 0.3297, 0.2473, 0.7895], ["O", 0.7836, 0.4874, 0.9536], ["O", 0.1395, 0.7026, 0.5628], ["P", 0.3912, 0.453, 0.9324], ["O", 0.6206, 0.2747, 0.8598], ["Y", 0.7238, 0.1343, 0.7084], ["Y", 0.8777, 0.3668, 0.5165], ["P", 0.2614, 0.8662, 0.7739], ["Y", 0.4477, 0.0866, 0.7532], ["O", 0.3707, 0.8702, 0.4389], ["P", 0.4436, 0.2639, 0.6102], ["Y", 0.2229, 0.7609, 0.9248], ["O", 0.1043, 0.4545, 0.6234], ["O", 0.0565, 0.1811, 0.8853], ["O", 0.6179, 0.1928, 0.7621], ["O", 0.3917, 0.8735, 0.753], ["O", 0.2927, 0.9479, 0.9578], ["N", 0.8678, 0.3235, 0.8719], ["O", 0.1229, 0.1202, 0.9824], ["P", 0.9101, 0.922, 0.6636], ["Y", 0.5171, 0.4138, 0.5355], ["N", 0.3427, 0.6124, 0.7232], ["Y", 0.7305, 0.5066, 0.7265], ["O", 0.7165, 0.8372, 0.5791], ["N", 0.5286, 0.7792, 0.6594], ["O", 0.1063, 0.2037, 0.7796]]}, "structure_after_r2scan": {"lattice_angstrom": [[10.88, 0.0, 0.0], [0.0, 10.88, 0.0], [0.0, 0.0, 31.798]], "sites_fractional": [["Si", 0.0257, 0.0113, 0.4267], ["Si", 0.2234, 0.2273, 0.4279], ["Si", 0.9707, 0.4893, 0.4266], ["Si", 0.271, 0.7632, 0.4279], ["Si", 0.4669, 0.9842, 0.4301], ["Si", 0.7613, 0.2784, 0.4341], ["Si", 0.5224, 0.5291, 0.4302], ["Si", 0.7344, 0.7346, 0.4318], ["Si", 0.1194, 0.3763, 0.3846], ["Si", 0.3702, 0.1264, 0.3842], ["Si", 0.1301, 0.8723, 0.3831], ["Si", 0.3791, 0.6248, 0.3839], ["Si", 0.6231, 0.3789, 0.387], ["Si", 0.8702, 0.1259, 0.3897], ["Si", 0.6245, 0.8808, 0.3893], ["Si", 0.8675, 0.6308, 0.3834], ["Si", 0.9941, 0.247, 0.3438], ["Si", 0.2513, 0.9994, 0.3412], ["Si", 0.9999, 0.7504, 0.3422], ["Si", 0.25, 0.4984, 0.3429], ["Si", 0.4999, 0.2519, 0.3436], ["Si", 0.7506, 0.0012, 0.3446], ["Si", 0.5043, 0.7547, 0.3434], ["Si", 0.7474, 0.499, 0.3425], ["Si", 0.125, 0.125, 0.2994], ["Si", 0.375, 0.375, 0.2994], ["Si", 0.125, 0.625, 0.2994], ["Si", 0.375, 0.875, 0.2994], ["Si", 0.625, 0.125, 0.2994], ["Si", 0.875, 0.375, 0.2994], ["Si", 0.625, 0.625, 0.2994], ["Si", 0.875, 0.875, 0.2994], ["Si", 0.0, 0.0, 0.2566], ["Si", 0.25, 0.25, 0.2566], ["Si", 0.0, 0.5, 0.2566], ["Si", 0.25, 0.75, 0.2566], ["Si", 0.5, 0.0, 0.2566], ["Si", 0.75, 0.25, 0.2566], ["Si", 0.5, 0.5, 0.2566], ["Si", 0.75, 0.75, 0.2566], ["Si", 0.125, 0.375, 0.2138], ["Si", 0.375, 0.125, 0.2138], ["Si", 0.125, 0.875, 0.2138], ["Si", 0.375, 0.625, 0.2138], ["Si", 0.625, 0.375, 0.2138], ["Si", 0.875, 0.125, 0.2138], ["Si", 0.625, 0.875, 0.2138], ["Si", 0.875, 0.625, 0.2138], ["Si", 0.0, 0.25, 0.1711], ["Si", 0.25, 0.0, 0.1711], ["Si", 0.0, 0.75, 0.1711], ["Si", 0.25, 0.5, 0.1711], ["Si", 0.5, 0.25, 0.1711], ["Si", 0.75, 0.0, 0.1711], ["Si", 0.5, 0.75, 0.1711], ["Si", 0.75, 0.5, 0.1711], ["Si", 0.125, 0.125, 0.1283], ["Si", 0.375, 0.375, 0.1283], ["Si", 0.125, 0.625, 0.1283], ["Si", 0.375, 0.875, 0.1283], ["Si", 0.625, 0.125, 0.1283], ["Si", 0.875, 0.375, 0.1283], ["Si", 0.625, 0.625, 0.1283], ["Si", 0.875, 0.875, 0.1283], ["Si", 0.9996, 0.0014, 0.0868], ["Si", 0.2464, 0.253, 0.0834], ["Si", 0.003, 0.4965, 0.0834], ["Si", 0.2512, 0.7492, 0.0865], ["Si", 0.5002, 0.0007, 0.0848], ["Si", 0.7505, 0.2486, 0.084], ["Si", 0.5059, 0.4936, 0.0858], ["Si", 0.7515, 0.7481, 0.0869], ["Si", 0.1195, 0.3713, 0.0357], ["Si", 0.3714, 0.1227, 0.0421], ["Si", 0.1305, 0.8812, 0.046], ["Si", 0.3771, 0.6211, 0.0462], ["Si", 0.6238, 0.3661, 0.0393], ["Si", 0.8757, 0.1213, 0.0421], ["Si", 0.6308, 0.8748, 0.0441], ["Si", 0.8755, 0.6258, 0.0435], ["Si", 0.0112, 0.2132, 0.9936], ["Si", 0.2315, 0.0151, 0.9981], ["Si", 0.992, 0.7719, 0.006], ["Si", 0.2834, 0.4792, 0.0003], ["Si", 0.4798, 0.2503, 0.9959], ["Si", 0.7783, 0.9712, 0.9996], ["Si", 0.5209, 0.7291, 0.0055], ["Si", 0.7338, 0.5181, 0.0007], ["O", 0.8043, 0.7195, 0.9309], ["N", 0.9228, 0.2429, 0.951], ["N", 0.7613, 0.5167, 0.6466], ["N", 0.3146, 0.392, 0.8918], ["N", 0.392, 0.2402, 0.5615], ["N", 0.7962, 0.7743, 0.4792], ["O", 0.7192, 0.8687, 0.7845], ["P", 0.8576, 0.9111, 0.4915], ["Y", 0.7544, 0.2069, 0.8136], ["N", 0.2612, 0.1266, 0.7239], ["Y", 0.6237, 0.6549, 0.9179], ["O", 0.537, 0.4709, 0.7038], ["P", 0.7394, 0.134, 0.511], ["O", 0.5783, 0.6056, 0.8541], ["O", 0.337, 0.3052, 0.6366], ["N", 0.695, 0.2471, 0.481], ["P", 0.3674, 0.9598, 0.8468], ["O", 0.1249, 0.1192, 0.4404], ["O", 0.0523, 0.5916, 0.7818], ["Y", 0.244, 0.5185, 0.7827], ["Y", 0.036, 0.6262, 0.6151], ["P", 0.8641, 0.825, 0.579], ["Y", 0.0421, 0.7361, 0.5062], ["Y", 0.0682, 0.0343, 0.7344], ["O", 0.4896, 0.9732, 0.8225], ["O", 0.9502, 0.8548, 0.7886], ["O", 0.6324, 0.8506, 0.8866], ["Y", 0.5528, 0.5669, 0.637], ["O", 0.2296, 0.7049, 0.4728], ["O", 0.5723, 0.9991, 0.703], ["O", 0.4536, 0.4865, 0.4722], ["O", 0.0815, 0.3918, 0.5252], ["N", 0.4545, 0.47, 0.7837], ["O", 0.2773, 0.2954, 0.4679], ["Y", 0.2432, 0.4608, 0.6737], ["Y", 0.6964, 0.6623, 0.5336], ["P", 0.1781, 0.4561, 0.8826], ["Y", 0.9565, 0.5981, 0.9208], ["P", 0.4764, 0.548, 0.7412], ["N", 0.8586, 0.0582, 0.7618], ["O", 0.0382, 0.8195, 0.8965], ["O", 0.1243, 0.6502, 0.6764], ["Y", 0.5758, 0.9263, 0.6293], ["N", 0.9426, 0.839, 0.6212], ["N", 0.174, 0.8534, 0.7389], ["Y", 0.0087, 0.7131, 0.7282], ["Y", 0.2065, 0.3448, 0.574], ["N", 0.3114, 0.5593, 0.9538], ["P", 0.8027, 0.3812, 0.6395], ["N", 0.2554, 0.9595, 0.8129], ["N", 0.5324, 0.4499, 0.9228], ["O", 0.7805, 0.3067, 0.6823], ["O", 0.887, 0.6829, 0.5648], ["Y", 0.512, 0.9675, 0.928], ["Y", 0.455, 0.0532, 0.5409], ["P", 0.2273, 0.239, 0.7539], ["O", 0.6432, 0.1077, 0.5457], ["N", 0.9153, 0.897, 0.5389], ["N", 0.5823, 0.6418, 0.7565], ["O", 0.4977, 0.1303, 0.6238], ["Y", 0.7046, 0.3002, 0.9233], ["N", 0.1706, 0.6014, 0.8793], ["N", 0.7623, 0.0152, 0.4822], ["O", 0.3764, 0.8451, 0.8759], ["Y", 0.6656, 0.7999, 0.7163], ["O", 0.7214, 0.4745, 0.5301], ["Y", 0.5043, 0.4176, 0.8496], ["N", 0.1961, 0.3698, 0.7355], ["O", 0.8298, 0.9926, 0.8393], ["O", 0.6234, 0.6218, 0.993], ["Y", 0.945, 0.4538, 0.8218], ["O", 0.7197, 0.9979, 0.9531], ["Y", 0.2257, 0.4818, 0.4845], ["O", 0.3442, 0.6108, 0.6324], ["Y", 0.0641, 0.7385, 0.8352], ["Y", 0.3475, 0.6887, 0.57], ["P", 0.8395, 0.946, 0.7929], ["O", 0.4897, 0.7812, 0.9582], ["O", 0.899, 0.8822, 0.987], ["O", 0.6283, 0.6305, 0.4459], ["N", 0.8766, 0.3792, 0.4432], ["O", 0.7712, 0.9322, 0.668], ["O", 0.9093, 0.6183, 0.8549], ["Y", 0.3273, 0.7546, 0.6861], ["Y", 0.5661, 0.7719, 0.8206], ["O", 0.0286, 0.5645, 0.4663], ["Y", 0.8393, 0.8926, 0.9048], ["O", 0.5426, 0.3597, 0.6075], ["O", 0.1537, 0.3942, 0.837], ["O", 0.0719, 0.6997, 0.9705], ["O", 0.3184, 0.489, 0.5439], ["P", 0.9803, 0.2803, 0.9052], ["N", 0.064, 0.4082, 0.9115], ["N", 0.3707, 0.3559, 0.9788], ["O", 0.4817, 0.0434, 0.4751], ["O", 0.5442, 0.1769, 0.9568], ["O", 0.8205, 0.6627, 0.7202], ["O", 0.2666, 0.7286, 0.8023], ["O", 0.9708, 0.0403, 0.6713], ["O", 0.8052, 0.3831, 0.7817], ["O", 0.8577, 0.1782, 0.5338], ["Y", 0.2103, 0.184, 0.8442], ["O", 0.4351, 0.8818, 0.5769], ["O", 0.3568, 0.0707, 0.8768], ["O", 0.5336, 0.6032, 0.5662], ["N", 0.9859, 0.9143, 0.4649], ["O", 0.3331, 0.2417, 0.7898], ["O", 0.7816, 0.481, 0.9538], ["O", 0.1459, 0.6969, 0.5626], ["P", 0.3915, 0.4415, 0.9344], ["O", 0.6218, 0.2637, 0.8617], ["Y", 0.7336, 0.1189, 0.7088], ["Y", 0.8829, 0.3664, 0.5161], ["P", 0.2717, 0.8489, 0.7756], ["Y", 0.4547, 0.0747, 0.7533], ["O", 0.3732, 0.868, 0.437], ["P", 0.4444, 0.2541, 0.6089], ["Y", 0.2302, 0.752, 0.9272], ["O", 0.111, 0.4449, 0.6219], ["O", 0.066, 0.1767, 0.8889], ["O", 0.6223, 0.1807, 0.7617], ["O", 0.4033, 0.8588, 0.7556], ["O", 0.2966, 0.9431, 0.9595], ["N", 0.8697, 0.3074, 0.8729], ["O", 0.125, 0.115, 0.9843], ["P", 0.9176, 0.906, 0.6671], ["Y", 0.5196, 0.4073, 0.535], ["N", 0.345, 0.5936, 0.7242], ["Y", 0.7355, 0.4869, 0.7274], ["O", 0.7218, 0.8297, 0.5835], ["N", 0.5332, 0.7594, 0.6644], ["O", 0.111, 0.191, 0.7818]]}, "definitions": "The barrier for holes is the channel's valence edge less the insulator's, and that for electrons is the insulator's conduction edge less the channel's. By our own rule, the glass's valence edge passes over one filled level for every 20 anions, which in oxides usually puts it 0.2 to 0.7 eV under the highest, and with nitrogen can put it further. Its conduction edge passes over up to as many empty levels that are spread over fewer than ten atoms.", "notes_on_the_results": {"why_null": "Most of this design's stacks have no gap, so charge can cross their interfaces and pin the line-up. The mean barriers are left null, as are those of each stack with no gap."}, "run_times": ["r²SCAN and HSE06 on the channel's crystal in our DFT code (8 atoms): 26 s on 16 vCPUs (Intel Xeon).", "melt, quench and vibrations of the glass with PET-MAD, 6 runs (103 atoms): 1,286 to 2,387 s each on 4 vCPUs (AMD EPYC, Intel Xeon).", "r²SCAN relaxation of the glass in our DFT code, 6 runs (103 atoms): 112 to 342 s each on 16 vCPUs (AMD EPYC, Intel Xeon).", "levels of the glass in our DFT code, once with HSE06 and twice with dielectric-dependent PBE0, 6 runs (103 atoms): 266 to 451 s each on 16 vCPUs (AMD EPYC, Intel Xeon).", "melt and quench of the insulator on the channel with PET-MAD, 10 runs (220 atoms): 502 to 1,107 s each on 16 vCPUs (AMD EPYC, Intel Xeon).", "r²SCAN relaxation of the stack in our DFT code, 10 runs (220 atoms): 99 to 355 s each on 16 vCPUs (AMD EPYC, Intel Xeon)."]}